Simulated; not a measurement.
{"formula": "Ba2CoIr", "space_group": "R3m", "property": "magnetic ground state among collinear orders", "method": {"name": "r²SCAN+rVV10", "program": "dft", "known_error": "On metals of V to Ni other than oxides and halides in our tests, it told rightly whether a magnet has a net moment or is an antiferromagnet in 82 of 96, made strong magnets' net moments 14% too large on average, and gave moments to 13 of 22 that have no magnetic order. Its competing phases and elements may have used any of our builds. Put on one zero, their energies agreed within 0.13 meV per atom in nine of ten, but about one magnetic run in fifty ended in another state."}, "notes": ["The moments are spins alone, and a site's is that within a sphere whose radius is about 0.4 of its atom's shortest bond.", "The values with spin–orbit coupling rest on a further run, with no atom moved and the spins started along c. All the others leave it out.", "The polarisation is averaged over about 0.1 eV.", "Moments that are too large can reverse the polarisation's sign, as they do in iron.", "r²SCAN puts the magnetic metals Cr, Fe and Co too low in energy beside many of their compounds, so one that has been made can seem unstable, most of all where that element is among its competing phases.", "In our tests, without rVV10, r²SCAN made most magnetic metals' net moments too large, a few by over half. A weak moment can be several times too large, and even a large one may not be real."], "caution": "Some of these results are doubtful; see the notes after them.", "structure": {"cell": {"a": 4.218, "c": 25.637}, "sites": [["Ba", "3a", 0, 0, 0], ["Ba", "3a", 0, 0, 0.1694], ["Co", "3a", 0, 0, 0.4179], ["Ir", "3a", 0, 0, 0.7515]], "relaxed_in": "r²SCAN+rVV10", "starting_structure": "a calculated one from the Alexandria database"}, "values": {"magnetic_order": "ferromagnetic", "kind_of_order_is_decided_in_this_method": true, "net_moment_μB_per_formula_unit": 2.36, "magnetisation_T": 0.21, "site_moments_μB": {"Co": 1.73, "Ir": 0.41}, "spin_polarisation_at_fermi_level_percent": 27, "with_spin_orbit": {"sizes_of_spin_moments_μB": {"Co": 1.73, "Ir": 0.4}, "net_spin_moment_μB_per_formula_unit": 2.36}, "without_it_on_the_same_k_points": {"sizes_of_spin_moments_μB": {"Co": 1.73, "Ir": 0.41}, "net_spin_moment_μB_per_formula_unit": 2.37}, "list_of_orders": [{"order": "parallel spins", "energy_meV_per_magnetic_atom": 0}, {"order": "spins opposed in none of the Co–Co pairs at 4.22 Å, none at 7.31 Å and half at 8.90 Å", "energy_meV_per_magnetic_atom": 39}, {"order": "spins opposed in none of the Co–Co pairs at 4.22 Å, none at 7.31 Å and all at 8.90 Å", "energy_meV_per_magnetic_atom": 51}, {"order": "spins opposed in 2/3 of the Co–Co pairs at 4.22 Å, 2/3 at 7.31 Å and 1/3 at 8.90 Å", "energy_meV_per_magnetic_atom": 58}]}, "ground_state": {"method": "r²SCAN+rVV10", "program": "dft", "energy_above_hull_meV_per_atom": 106}, "notes_on_the_results": {"notes": ["By their coarse meshes of k-points, the list's energies can be several meV off.", "In a separate calculation of its elastic constants at 0 K, a strain lowered the structure's energy, so it came out mechanically unstable. These values are for it undistorted.", "This is the lowest state found from eight collinear starts. The list's distances and energies, per Co, are from rougher runs with fewer k-points, on the structure relaxed from parallel spins. With the two compared states relaxed and with the full k-points, the best other state of short period (spins opposed in 2/3 of the pairs at 4.22 Å, 2/3 at 7.31 Å and 1/3 at 8.90 Å) lies 44 meV per Co higher. An order that turns over less often, as with two layers up and two down, or unevenly, as with one spin in four, lies closer to parallel spins, at +37 meV per Co with the full k-points, but isn't counted as the best other state. The list leaves out further states, from +72 up."]}}